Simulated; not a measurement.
{"formula": "Nb3Se5Cl7", "space_group": "P2_1/m", "property": "the gap and the moments in a hybrid functional", "method": {"name": "a hybrid functional, starting from the crystal as relaxed in r²SCAN+rVV10", "program": "dft", "settings": {"hybrid": "PBE0"}, "run_in": "PBE0", "as_run": ["The DFT code calculated the crystal as relaxed in r²SCAN+rVV10, with no atom moved, in PBE0, which has 25% exact exchange at every range, with the rest of exchange and correlation from PBE."], "in_general": "Bands and any moments are made self-consistent in the hybrid from the ground state's magnetic order, with atoms held and without spin–orbit coupling. The less a crystal screens, the more exact exchange it needs. In our tests against 125 nonmagnetic solids' measured gaps, HSE06 was mostly nearer where PBE0 gave under 5 eV, which averaged 0.5 too wide. PBE0 was nearer above. Beyond 6.5 eV both fell short. The DFT code gives the levels and the moments, and our own scripts find the band edges among them."}, "notes": ["The DFT code calculated the crystal as relaxed in r²SCAN+rVV10, with no atom moved, in PBE0, which has 25% exact exchange at every range, with the rest of exchange and correlation from PBE."], "structure": {"cell": {"a": 7.62, "b": 12.661, "c": 8.093, "beta": 106.88}, "sites": [["Nb", "2e", 0.0958, 0.25, 0.018], ["Nb", "4f", 0.4769, 0.1096, 0.4405], ["Se", "2e", 0.0719, 0.25, 0.7322], ["Se", "4f", 0.2112, 0.5298, 0.3728], ["Se", "4f", 0.3131, 0.026, 0.6548], ["Cl", "2e", 0.2103, 0.25, 0.3713], ["Cl", "2e", 0.5547, 0.25, 0.6833], ["Cl", "2e", 0.6754, 0.25, 0.3525], ["Cl", "4f", 0.1078, 0.6171, 0.9613], ["Cl", "4f", 0.3526, 0.1169, 0.0984]], "relaxed_in": "r²SCAN+rVV10", "starting_structure": "a measured one from the Crystallography Open Database"}, "values": {"band_gap_by_PBE0_in_eV": 2.73}, "notes_on_the_results": {"notes": ["Band gap (PBE0): 2.73 eV, indirect, from the zone-boundary point k = (0.5, 0, −0.5) to the zone-boundary point k = (0, 0, 0.5). The least direct gap is 2.76 eV, at the zone-boundary point k = (0.5, 0, −0.5). r²SCAN+rVV10's own gap is 1.25 eV, from the zone-boundary point k = (0.5, 0, 0) to the zone-boundary point k = (0, 0, 0.5), and its least direct gap is 1.29 eV. Here k is in the reciprocal axes of the conventional cell."]}, "run_times": {"this_calculation": ["PBE0 single point with band energies (30 atoms, 12 k-points, bands at 7 k-points): 89 s on 32 vCPUs (AMD EPYC)."]}}